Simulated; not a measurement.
{"formula": "Sr2Rh3Sn5", "space_group": "Ibam", "property": "Bader charges", "method": {"name": "r²SCAN, with Bader's analysis of the density", "program": "our DFT code", "known_error": "In our tests on over 100 crystals, our DFT code's and VASP's mean charges of an element differed by 0.01 e in the median, and by about 0.3 e at most, in perchlorates, where our DFT code's match a calculation with all the electrons."}, "notes": ["Sites are numbered by element in the order of the structure's list, and are given only where an element's atoms differ by 0.05 e or more.", "A Bader charge is not an oxidation state: in a salt it's usually smaller, and in an alloy it also counts how the atoms share the space.", "Our own script averages the atoms' charges, and gives any maximum of the density on a bond between two like atoms of a non-metal or metalloid to those atoms.", "Electrons between the atoms, as in an electride, count as an atom's unless the density has a maximum there.", "The values leave out spin–orbit coupling."], "values": {"mean_charges_e": {"Sr": 1.37, "Rh": -0.95, "Sn": 0.02}, "charges_of_unlike_sites_e": {"Rh1": -0.73, "Rh2": -1.05, "Sn1": 0.27, "Sn2": -0.06, "Sn3": -0.02}, "mean_basin_volumes_Å3": {"Sr": 18.9, "Rh": 23.3, "Sn": 24.5}}, "structure": {"cell": {"a": 10.938, "b": 13.292, "c": 6.332}, "sites": [["Sr", "8j", 0.2277, 0.3542, 0], ["Rh", "4a", 0, 0, 0.25], ["Rh", "8j", 0.099, 0.64, 0], ["Sn", "4b", 0.5, 0, 0.25], ["Sn", "8g", 0, 0.2189, 0.25], ["Sn", "8j", 0.1702, 0.0856, 0]], "relaxed_in": "r²SCAN", "starting_structure": "a calculated one from the Alexandria database"}, "ground_state": {"method": "r²SCAN", "program": "our DFT code", "energy_above_hull_meV_per_atom": 19, "magnetic_order": "none"}, "run_times": {"this_property": ["Our DFT code, r²SCAN single point with Bader charges (20 atoms, 256 k-points): 21 s on 16 vCPUs (AMD EPYC)."]}}